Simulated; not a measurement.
{"formula": "NaZn2GaCl6", "space_group": "C2/c", "property": "orbital make-up of the electronic states", "method": {"name": "r²SCAN+rVV10, with Löwdin's projections of the states", "program": "our DFT code", "known_error": "In our tests on 61 crystals, our DFT code and VASP agreed within 0.05 eV on a centre and 1 point on a share nine times in ten, but another choice of orbitals often changes a share by 10 to 60% of itself, and typically moves a centre by 0.1 eV, or by 0.3 for an early metal's d and 0.7 for a metal's p."}, "notes": ["Our DFT code projects the states on free atoms' orbitals, made orthogonal by Löwdin's method, and our own script averages over energy, so counts and shares are approximate.", "A shell's centre is the mean energy of the middle 80% of its filled states, over all its element's atoms, and its marks are the means around their 10% and 90% points. Its count includes its share of the bonds, so a formally empty shell has one too.", "In our tests against measurement (in arXiv:1505.05245 and arXiv:2007.11150), r²SCAN put the d states of Zn and Cd 1.6 to 3.2 eV too high.", "Energies are from the valence-band top, and states are counted down to −17 eV. A shell may have gaps between its marks, so its centre is a mean and needn't be a level. Weight in a distant band can pull a mark far out, and the centre too.", "The shares of the highest filled and the lowest empty state are means over any states that are degenerate with them. Those within 0.3 eV can differ, since a flatter band nearby can outweigh that state.", "The remaining notes are on the crystal's structure and ground state.", "The gap of a halide in r²SCAN+rVV10 is typically 25 to 35% too narrow, by our tests."], "caution": "Some of these results are doubtful; see the notes after them.", "values": {"filled_shells": {"Zn 3d": {"electrons_per_atom": 10.0, "centre_eV": -6.37, "lower_mark_eV": -6.7, "upper_mark_eV": -5.0}, "Ga 4s": {"electrons_per_atom": 1.9, "centre_eV": -2.36, "lower_mark_eV": -5.4, "upper_mark_eV": -0.1}, "Ga 4p": {"electrons_per_atom": 0.8, "centre_eV": null, "lower_mark_eV": null, "upper_mark_eV": -2.2}, "Cl 3p": {"electrons_per_atom": 5.6, "centre_eV": -2.86, "lower_mark_eV": -5.2, "upper_mark_eV": -1.7}}, "shares_within_0.3_eV_of_the_valence_band_top_percent": {"Cl 3p": 49, "Ga 4s": 46, "Zn 3d": 1, "Ga 4p": 1, "the rest": 3}, "shares_within_0.3_eV_of_the_conduction_band_bottom_percent": {"Ga 4p": 42, "Cl 3p": 11, "Ga 4s": 1, "the rest": 46}, "shares_of_the_highest_filled_state_percent": {"Cl 3p": 52, "Ga 4s": 43, "Zn 3d": 1, "Ga 4p": 1, "the rest": 3}, "shares_of_the_lowest_empty_state_percent": {"Ga 4p": 57, "Cl 3p": 7, "Ga 4s": 1, "the rest": 35}}, "structure": {"cell": {"a": 12.845, "b": 12.348, "c": 6.537, "beta": 98.25}, "sites": [["Na", "4e", 0, 0.2183, 0.25], ["Zn", "8f", 0.1973, 0.089, 0.7916], ["Ga", "4e", 0, 0.5968, 0.25], ["Cl", "8f", 0.1219, 0.2318, 0.6246], ["Cl", "8f", 0.1278, 0.3951, 0.1622], ["Cl", "8f", 0.1407, 0.0674, 0.1111]], "relaxed_in": "r²SCAN+rVV10", "starting_structure": "a calculated one from the Alexandria database"}, "ground_state": {"method": "r²SCAN+rVV10", "program": "our DFT code", "energy_above_hull_meV_per_atom": 74, "magnetic_order": "none"}, "notes_on_the_results": {"notes": ["Part of Ga 4p lies far down, among the s bands, which pull its lower mark down to −15.1 eV, and can pull its centre too, which comes out at −5.51 eV, so neither is given as a value.", "The rest of the states lies in shells that aren't named, such as most elements' outer s, or in no orbital, as between the atoms. At the conduction-band bottom it is so large that the named shells are a poor description. Most metals' empty p shells aren't projected on, so their neighbours' counts and shares take in part of that weight."]}, "run_times": {"this_property": ["Our DFT code, r²SCAN+rVV10 single point with density of states (20 atoms, 36 k-points, 441-point k-mesh for the density of states): 60 s on 16 vCPUs (Intel Xeon)."]}}